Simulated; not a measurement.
{"material": "amorphous SiO₂/largely crystalline HfO₂ with an oxide layer of In", "family": "dipole layers between amorphous silica and largely crystalline hafnia", "design": {"dopant": "In", "codopant": null, "share": 50}, "added_cations_1e14_per_cm2": {"In": 7.26}, "method": "Learned potentials made this structure. NEP89 quenched the two films, and PET-MAD relaxed them, and then, with every mass set to 25 u, melted the middle of the stack at 5000 K, held it at 3200 K for 4.5 ps, cooled it to 1400 K in 9 ps and then to 100 K, and relaxed it. r²SCAN at 500 eV (PAW, Γ point, dipole correction) then relaxed it for up to 12 steps, towards 0.12 eV/Å. Atoms tagged 0 stayed where the potentials put them, and those tagged 2 moved as one body. The undoped stacks' and crystalline oxides' values were calculated beforehand in the DFT code, with the same PAW files. A threshold shift is the vacuum step of a blank, which is the same stack with a layer of HfO₂, less this stack's.", "check_against_measurements": "This method missed its check: for six elements, differences between mean shifts were 0.32 V off, where 0.25 was allowed and predicting no change gives 0.44. That supports a large change's direction, and not its size. The other quantities are unchecked. No measured shift was compared for In.", "limits": "There is no silicon channel, gate metal or fixed charge, and the layer was put at the interface by hand. The potentials have no explicit long-range electrostatics. PET-MAD's energies favour large dipoles more than r²SCAN's do, so it probably exaggerates differences between layers. The slab's free faces can set its gap. The melt's height is fixed by an assumed volume for each oxide, which the added thickness mostly repeats.", "note": "This is one small glass. Its step scatters from glass to glass by 0.6 to 1.2 V, depending on the layer, so only the mean of many is a prediction. A state's shares are as the DFT code divides it among the atoms, and another division would give other shares.", "zero_of_the_shifts": "The blank only adds HfO₂ to HfO₂, which should shift nothing, yet its vacuum step lies 0.26 ± 0.05 V from that of the stack with no layer, for an unknown cause. So the zero of these shifts is unsure by about that much, and those from the blank were mostly more negative than the measured ones. This layer's mean shift is negative from the blank and positive from the stack with no layer, so the calculation doesn't show which way it moves a threshold.", "threshold_shift_of_all_cells_V": {"mean": -0.026, "standard_error": 0.066, "cells": 124, "mean_from_the_stack_with_no_layer": 0.25}, "r2SCAN": {"vacuum_step_hafnia_less_silica_eV": -2.05, "slab_gap_eV": 2.932, "highest_filled_state_shares": {"O": 0.95, "Si": 0.04, "Hf": 0.0, "In": 0.01}, "lowest_empty_state_shares": {"O": 0.57, "Si": 0.03, "Hf": 0.06, "In": 0.34}, "threshold_shift_V": 0.685, "largest_force_left_eV_per_angstrom": 0.087, "dopants": {"In": {"effective_coordination_number": 4.6, "oxygen_bond_angstrom": 2.121, "share_of_its_oxygens_on_Si": 0.46, "share_of_its_oxygens_on_Hf": 0.57}}, "Si_O_Si_bridges": 41, "oxygens_on_one_Si": 14, "O_O_bonds": 0}, "structure_from_the_learned_potentials": {"cell_angstrom": [10.5, 10.5, 29.0], "elements": "O O O O O Si Si O Si Si Si Si O O O O O O Si O O O Si O Si Si O Si Si O O O O O O Si O O O O Si O O O O Si Si Si O O O Si Si Si O O O O O O O Si O O O Si O O Si Si O O Hf O O O Hf Hf O O O O Hf O O Hf O O Hf O Hf O O O Hf O O O O O Hf Hf O O O O O O O Hf O O O O O O O Hf Hf Hf Hf O O O O O Hf O O Hf Hf O O Hf Hf O O Hf Hf O Hf Hf O O O O O O In In O O O O O In O In In O In O In In", "tags": "00011101110100101100001110110011101000110001010010101100001001111000111112211211212111211122221112222112222221121112112221112222221211211211122111111111111111111111", "positions_angstrom": [[0.65, 7.372, 8.602], [7.923, 1.244, 8.831], [8.606, 9.774, 5.818], [2.644, 3.0, 13.012], [0.358, 1.911, 13.714], [8.046, 6.692, 9.92], [7.054, 9.508, 6.26], [6.999, 6.749, 11.155], [8.318, 2.772, 9.158], [7.133, 7.405, 12.645], [3.577, 5.791, 7.193], [6.748, 10.273, 13.328], [9.646, 9.429, 8.125], [1.666, 3.479, 5.266], [8.994, 7.989, 10.12], [0.365, 2.667, 7.364], [1.06, 4.88, 10.327], [2.654, 6.799, 11.017], [6.63, 6.561, 6.996], [2.725, 1.775, 6.887], [2.504, 6.864, 6.593], [7.392, 6.573, 8.44], [1.858, 1.604, 12.999], [0.831, 9.231, 10.336], [3.8, 9.773, 13.697], [6.426, 0.661, 8.568], [5.607, 0.674, 9.962], [10.082, 4.379, 10.607], [10.016, 9.482, 6.557], [9.395, 3.806, 5.493], [9.835, 3.056, 9.675], [9.025, 5.447, 10.066], [7.372, 1.184, 12.78], [0.58, 0.2, 6.374], [10.193, 1.877, 16.299], [1.262, 1.297, 7.377], [8.175, 3.65, 7.806], [7.003, 2.709, 5.566], [7.483, 3.071, 10.546], [3.44, 8.412, 12.908], [0.353, 3.848, 6.217], [1.536, 0.612, 8.806], [5.041, 6.431, 7.284], [5.12, 0.041, 13.076], [3.737, 4.37, 6.447], [2.677, 6.993, 12.624], [5.783, 1.675, 5.876], [3.136, 2.977, 5.882], [2.628, 0.4, 13.811], [4.432, 2.27, 5.149], [7.004, 9.964, 14.906], [7.929, 3.869, 6.219], [2.547, 5.405, 10.177], [0.855, 0.364, 10.325], [6.676, 9.743, 7.833], [6.801, 7.912, 6.091], [5.627, 1.62, 7.51], [6.175, 0.134, 5.434], [5.856, 6.985, 13.503], [0.434, 5.36, 6.834], [0.163, 8.031, 6.14], [10.28, 8.524, 9.324], [1.806, 1.06, 11.468], [9.878, 3.942, 12.134], [1.648, 8.862, 18.111], [0.928, 6.899, 7.047], [2.892, 5.455, 8.624], [7.207, 5.324, 6.109], [10.496, 2.931, 15.062], [3.719, 4.113, 12.499], [3.545, 4.342, 10.894], [1.252, 7.161, 13.376], [10.472, 2.367, 18.408], [1.594, 0.096, 21.838], [10.338, 8.201, 23.848], [6.93, 6.485, 20.155], [6.865, 7.609, 18.387], [3.341, 1.513, 22.322], [10.299, 6.542, 15.963], [10.286, 9.209, 19.876], [6.843, 0.143, 23.793], [8.736, 1.213, 18.333], [10.339, 6.761, 22.325], [10.313, 3.881, 19.795], [6.906, 3.953, 19.939], [8.633, 5.082, 19.747], [5.09, 7.876, 22.035], [3.38, 1.217, 20.228], [1.589, 10.243, 19.697], [5.086, 3.542, 18.194], [5.091, 9.349, 23.423], [8.602, 5.347, 21.839], [3.34, 0.144, 23.795], [8.587, 7.873, 22.037], [3.32, 2.484, 18.647], [4.743, 0.998, 18.088], [10.369, 6.404, 20.197], [6.837, 8.202, 23.851], [5.09, 2.627, 22.031], [6.842, 5.392, 23.794], [5.091, 4.099, 23.422], [1.553, 5.072, 19.76], [6.893, 6.712, 16.374], [10.343, 5.392, 23.798], [3.341, 5.394, 23.796], [3.341, 8.203, 23.849], [8.602, 0.096, 21.839], [1.593, 5.346, 21.839], [10.343, 0.141, 23.796], [10.097, 7.7, 14.322], [1.669, 1.185, 18.273], [8.591, 2.624, 22.036], [3.225, 6.497, 20.135], [8.478, 9.09, 17.835], [3.431, 9.162, 19.832], [1.59, 7.874, 22.038], [9.184, 3.871, 14.929], [3.314, 7.625, 18.397], [3.339, 6.764, 22.324], [6.838, 6.763, 22.325], [1.591, 9.349, 23.424], [5.214, 8.883, 17.814], [8.461, 3.809, 17.895], [4.246, 9.281, 15.196], [5.095, 0.1, 21.838], [10.342, 2.952, 23.846], [8.591, 9.348, 23.424], [6.839, 2.953, 23.848], [1.593, 2.624, 22.035], [1.593, 4.098, 23.423], [8.596, 10.277, 19.728], [3.343, 2.952, 23.848], [6.833, 9.164, 19.84], [5.142, 5.007, 19.755], [6.84, 1.514, 22.323], [1.57, 6.323, 18.152], [9.862, 0.696, 10.8], [8.594, 4.098, 23.423], [5.096, 10.279, 19.715], [6.752, 1.236, 20.052], [6.887, 2.476, 18.385], [10.342, 1.511, 22.322], [5.092, 5.349, 21.837], [3.344, 3.95, 20.045], [1.704, 3.707, 18.078], [9.853, 9.452, 15.033], [1.351, 3.763, 15.309], [3.381, 5.587, 13.22], [5.862, 2.079, 11.395], [5.12, 7.138, 15.349], [7.229, 9.033, 12.435], [5.17, 3.461, 12.706], [5.108, 6.447, 18.39], [10.427, 1.22, 20.172], [3.362, 6.751, 16.326], [5.477, 10.47, 16.377], [8.663, 6.426, 18.2], [8.707, 0.198, 16.228], [1.726, 5.473, 16.233], [8.527, 7.001, 13.407], [9.101, 2.087, 12.036], [6.923, 1.438, 16.602], [10.344, 7.75, 18.313], [8.485, 5.294, 16.269]]}, "structure_after_r2SCAN": {"cell_angstrom": [10.5, 10.5, 29.0], "elements": "O O O O O Si Si O Si Si Si Si O O O O O O Si O O O Si O Si Si O Si Si O O O O O O Si O O O O Si O O O O Si Si Si O O O Si Si Si O O O O O O O Si O O O Si O O Si Si O O Hf O O O Hf Hf O O O O Hf O O Hf O O Hf O Hf O O O Hf O O O O O Hf Hf O O O O O O O Hf O O O O O O O Hf Hf Hf Hf O O O O O Hf O O Hf Hf O O Hf Hf O O Hf Hf O Hf Hf O O O O O O In In O O O O O In O In In O In O In In", "tags": "00011101110100101100001110110011101000110001010010101100001001111000111112211211212111211122221112222112222221121112112221112222221211211211122111111111111111111111", "positions_angstrom": [[0.65, 7.372, 8.602], [7.923, 1.244, 8.831], [8.606, 9.774, 5.818], [2.78, 2.884, 12.939], [0.555, 1.71, 13.592], [8.127, 6.623, 9.866], [7.054, 9.508, 6.26], [7.082, 6.521, 11.094], [8.33, 2.768, 9.154], [7.244, 7.271, 12.524], [3.577, 5.791, 7.193], [6.917, 10.073, 13.164], [9.646, 9.429, 8.125], [1.666, 3.479, 5.266], [8.995, 7.965, 10.112], [0.365, 2.667, 7.364], [1.2, 4.659, 10.352], [2.703, 6.642, 11.06], [6.63, 6.561, 6.996], [2.725, 1.775, 6.887], [2.504, 6.864, 6.593], [7.392, 6.573, 8.44], [2.054, 1.452, 12.901], [0.832, 9.201, 10.33], [3.956, 9.624, 13.631], [6.426, 0.661, 8.568], [5.606, 0.622, 9.954], [10.161, 4.337, 10.555], [10.016, 9.482, 6.557], [9.395, 3.806, 5.493], [9.853, 3.006, 9.666], [9.214, 5.456, 9.924], [7.503, 1.031, 12.712], [0.58, 0.2, 6.374], [10.517, 1.47, 16.191], [1.262, 1.297, 7.377], [8.175, 3.65, 7.806], [7.003, 2.709, 5.566], [7.516, 3.08, 10.548], [3.497, 8.288, 12.851], [0.353, 3.848, 6.217], [1.536, 0.612, 8.806], [5.041, 6.431, 7.284], [5.284, -0.153, 12.989], [3.737, 4.37, 6.447], [2.855, 6.817, 12.65], [5.783, 1.675, 5.876], [3.136, 2.977, 5.882], [2.83, 0.29, 13.739], [4.432, 2.27, 5.149], [7.253, 9.613, 14.693], [7.929, 3.869, 6.219], [2.646, 5.272, 10.179], [0.918, 0.328, 10.318], [6.676, 9.743, 7.833], [6.801, 7.912, 6.091], [5.627, 1.62, 7.51], [6.175, 0.134, 5.434], [5.966, 6.946, 13.421], [0.434, 5.36, 6.834], [0.163, 8.031, 6.14], [10.274, 8.517, 9.316], [2.004, 0.928, 11.383], [9.902, 3.994, 12.099], [1.948, 8.204, 17.968], [0.928, 6.899, 7.047], [2.892, 5.455, 8.624], [7.207, 5.324, 6.109], [10.718, 2.583, 14.998], [3.889, 3.972, 12.454], [3.722, 4.25, 10.855], [1.497, 6.817, 13.563], [10.886, 1.728, 18.281], [1.94, -0.59, 21.68], [10.684, 7.515, 23.69], [7.247, 5.85, 19.989], [7.216, 7.032, 18.195], [3.687, 0.826, 22.164], [10.456, 6.227, 15.854], [10.61, 8.563, 19.716], [7.188, -0.544, 23.635], [9.063, 0.642, 18.183], [10.685, 6.075, 22.167], [10.601, 3.246, 19.614], [7.216, 3.319, 19.857], [8.936, 4.459, 19.582], [5.435, 7.189, 21.877], [3.721, 0.542, 20.092], [1.934, 9.571, 19.533], [5.407, 2.966, 18.063], [5.436, 8.663, 23.265], [8.947, 4.661, 21.681], [3.686, -0.543, 23.637], [8.933, 7.187, 21.879], [3.678, 1.869, 18.555], [5.186, 0.429, 18.021], [10.724, 5.756, 20.013], [7.182, 7.515, 23.693], [5.436, 1.941, 21.873], [7.188, 4.706, 23.636], [5.436, 3.412, 23.264], [1.887, 4.432, 19.558], [7.241, 6.226, 16.188], [10.689, 4.706, 23.64], [3.686, 4.708, 23.638], [3.687, 7.517, 23.691], [8.947, -0.591, 21.681], [1.938, 4.66, 21.681], [10.688, -0.545, 23.638], [10.213, 7.415, 14.252], [2.04, 0.493, 18.119], [8.937, 1.938, 21.878], [3.542, 5.832, 19.952], [8.796, 8.535, 17.686], [3.837, 8.515, 19.555], [1.936, 7.188, 21.88], [9.313, 3.358, 14.77], [3.613, 6.959, 18.193], [3.685, 6.077, 22.166], [7.184, 6.076, 22.167], [1.937, 8.662, 23.266], [5.671, 8.259, 17.348], [8.654, 3.3, 17.746], [4.378, 9.116, 15.112], [5.441, -0.586, 21.68], [10.688, 2.265, 23.688], [8.937, 8.661, 23.266], [7.185, 2.267, 23.69], [1.939, 1.938, 21.877], [1.939, 3.411, 23.266], [8.939, 9.657, 19.55], [3.689, 2.266, 23.69], [7.134, 8.534, 19.657], [5.466, 4.415, 19.594], [7.186, 0.828, 22.165], [1.94, 5.633, 17.878], [9.977, 0.723, 10.875], [8.94, 3.412, 23.265], [5.456, 9.676, 19.614], [7.133, 0.595, 19.941], [7.2, 1.917, 18.294], [10.688, 0.825, 22.164], [5.438, 4.662, 21.679], [3.699, 3.306, 19.942], [2.05, 2.985, 18.052], [10.15, 9.175, 14.918], [1.462, 3.529, 15.329], [3.572, 5.417, 13.225], [5.978, 1.966, 11.39], [5.491, 7.021, 15.354], [7.35, 8.876, 12.197], [5.32, 3.322, 12.724], [5.436, 5.875, 18.22], [10.777, 0.548, 20.012], [3.677, 6.445, 16.119], [5.798, 10.095, 16.203], [8.968, 5.844, 18.065], [8.97, -0.186, 16.109], [1.978, 5.408, 15.685], [8.646, 6.867, 13.267], [9.182, 2.115, 12.088], [7.248, 1.054, 16.425], [10.661, 7.11, 18.131], [8.711, 4.766, 16.131]]}, "run_times": ["melt and quench of 2 cells with the learned potential PET-MAD, 64 runs (164 atoms): 2,241 to 4,167 s each on 4 vCPUs (AMD EPYC, Intel Xeon).", "r²SCAN relaxation, 127 runs (164 atoms): 98 to 1,196 s each on 16 vCPUs (AMD EPYC, Intel Xeon).", "HSE06 single point, 4 runs (164 atoms): 420 to 508 s each on 16 vCPUs (AMD EPYC)."]}